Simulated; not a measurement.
{"series": "Ti(N(CH3)2)2Cl* + Al(CH3)3Cl* → Ti(N(CH3)2)2(CH3)Cl* + Al(CH3)2Cl*, on the clean faces of conductors", "what_changes": "the face", "about": "These values are gathered from the members' own records, and the series may have further members that aren't given here. A pair of members is compared in the methods that have both. The methods disagree on it if two put it in opposite orders, each by more than any stated margin, and it's otherwise too close to tell if one is within that margin. Signs are counted likewise. A percentage is null where the mean size is within the margin. Agreement between methods doesn't show that they're right.", "quantities": [{"quantity": "the reaction's energy, in eV", "methods_and_checks": ["Plane-wave PAW DFT. rev-vdW-DF2 made the structures and vibrations, from starts that learned potentials proposed, and r²SCAN+rVV10, optB88-vdW and RPBE are single points on those structures. optB88-vdW is close kin to rev-vdW-DF2, so their agreement shows little, and RPBE has no dispersion, so it binds large fragments too weakly. A star marks what is adsorbed. Each fragment is alone in its cell on a clean face, where a film that grows is crowded and rough. Energies are electronic, with no zero-point energy unless they say so. Against 9 binding energies of H, O and small molecules on Ru, Rh and Ir, derived from measurements, the mean absolute error was 0.33 eV (29% of the mean size) in rev-vdW-DF2, 0.49 (43%) in r²SCAN+rVV10, 0.33 (29%) in optB88-vdW and 0.29 (25%) in RPBE. In rev-vdW-DF2, all of them were too strong. RPBE's error is mostly that of NH₃ and two alkanes, which it binds too weakly or not at all. In rev-vdW-DF2, 7 differences between them of over 0.2 eV (0.61 on average) were 25% off, and 100% had the right sign. So rev-vdW-DF2 missed our pass mark (0.2 eV and 25%, with differences under 50% off and 85% right in sign). Trends between faces are barely tested. No measured case had a halogen, a precursor or a large ligand, or was on Mo or a compound. In all 26 whole reactions that were checked against tabulated enthalpies (of metal halides, carbonyls and RuO₄), all four methods put the way from the gaseous precursor to the film too far uphill, by a mean 1.6 to 1.9 eV a molecule (47% to 57% of the mean size). Their spread doesn't show this error, and how it's shared among the steps is unknown."], "members": [{"member": "Al₃Ti(110)", "rev-vdW-DF2": -0.22, "r²SCAN+rVV10": -0.22, "optB88-vdW": -0.1, "RPBE": 0.34}, {"member": "γ-TiAl(110)", "rev-vdW-DF2": -0.51, "r²SCAN+rVV10": -0.63, "optB88-vdW": -0.4, "RPBE": 0.04}], "agreement": {"margin": 0.05, "all methods but RPBE": {"on_each_member's_sign": {"agree": 2, "disagree": 0}, "on_each_pair's_order": {"agree": 1, "disagree": 0}}, "all methods": {"on_each_member's_sign": {"agree": 0, "disagree": 1, "too_close_to_tell": 1}, "on_each_pair's_order": {"agree": 1, "disagree": 0}}, "r²SCAN+rVV10 against rev-vdW-DF2": {"on_each_member's_sign": {"agree": 2, "disagree": 0}, "on_each_pair's_order": {"agree": 1, "disagree": 0}, "mean_difference": -0.06, "mean_absolute_difference_as_percent_of_the_mean_size": 16.4, "mean_absolute_difference_in_changes_between_members_as_percent_of_their_mean_size": 41.4}, "optB88-vdW against rev-vdW-DF2": {"on_each_member's_sign": {"agree": 2, "disagree": 0}, "on_each_pair's_order": {"agree": 1, "disagree": 0}, "mean_difference": 0.115, "mean_absolute_difference_as_percent_of_the_mean_size": 31.5, "mean_absolute_difference_in_changes_between_members_as_percent_of_their_mean_size": 3.4}, "RPBE against rev-vdW-DF2": {"on_each_member's_sign": {"agree": 0, "disagree": 1, "too_close_to_tell": 1}, "on_each_pair's_order": {"agree": 1, "disagree": 0}, "mean_difference": 0.555, "mean_absolute_difference_as_percent_of_the_mean_size": 152.1, "mean_absolute_difference_in_changes_between_members_as_percent_of_their_mean_size": 3.4}}}, {"quantity": "the barrier, as the rise from the reactants to the highest of them, the top and the products, in eV", "methods_and_checks": ["Plane-wave PAW DFT. rev-vdW-DF2 made the structures and vibrations, from starts that learned potentials proposed, and r²SCAN+rVV10, optB88-vdW and RPBE are single points on those structures. optB88-vdW is close kin to rev-vdW-DF2, so their agreement shows little, and RPBE has no dispersion, so it binds large fragments too weakly. A star marks what is adsorbed. Each fragment is alone in its cell on a clean face, where a film that grows is crowded and rough. Energies are electronic, with no zero-point energy unless they say so. Against 15 barriers of small molecules on Ru, Rh, Ir and NiAl, derived from measurements (three are those of functionals that match molecular beams, one of them RPBE), the mean absolute error was 0.41 eV (46% of the mean size) in rev-vdW-DF2, 0.50 (55%) in r²SCAN+rVV10, 0.35 (39%) in optB88-vdW and 0.16 (18%) in RPBE. On average rev-vdW-DF2 put the 7 from the gas 0.56 eV (77%) too low, the 5 splittings on the surface 0.29 eV (31%) too low and the 3 recombinations 0.28 eV (22%) too high. In rev-vdW-DF2, 29 differences between them of over 0.2 eV (0.87 on average) were 58% off, and 86% had the right sign. So rev-vdW-DF2 missed our pass mark (0.2 eV and 25%, with differences under 50% off and 85% right in sign). RPBE met it. Trends between faces are barely tested. No measured case had a halogen, a precursor or a large ligand, or was on Mo or a silicide. In all 26 whole reactions that were checked against tabulated enthalpies (of metal halides, carbonyls and RuO₄), all four methods put the way from the gaseous precursor to the film too far uphill, by a mean 1.6 to 1.9 eV a molecule (47% to 57% of the mean size). Their spread doesn't show this error, and how it's shared among the steps is unknown."], "members": [{"member": "Al₃Ti(110)", "note": "The top has a moment in r²SCAN+rVV10 that differs from rev-vdW-DF2's by over 2 μB, so that energy may include the slab's own magnetism.", "rev-vdW-DF2": 1.19, "r²SCAN+rVV10": 1.24, "optB88-vdW": 1.13}, {"member": "γ-TiAl(110)", "note": "On the lowest proposed path DFT couldn't converge this step's saddle, so the barrier is only an estimate, which may be too high or too low. The minimum just before the top, with the reactants side by side, lies 0.14 eV below them apart, so the barrier from there is that much higher.", "r²SCAN+rVV10": 1.69, "optB88-vdW": 1.49, "RPBE": 1.9}]}]}